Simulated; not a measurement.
{"formula": "TaRhIrPt", "space_group": "Pmmm", "property": "Bader charges", "method": {"name": "r²SCAN, with Bader's analysis of the density", "program": "our DFT code", "known_error": "In our tests on over 100 crystals, our DFT code's and VASP's mean charges of an element differed by 0.01 e in the median, and by about 0.3 e at most, in perchlorates, where our DFT code's match a calculation with all the electrons."}, "notes": ["A Bader charge is not an oxidation state: in a salt it's usually smaller, and in an alloy it also counts how the atoms share the space.", "Our own script averages the atoms' charges, and gives any maximum of the density on a bond between two like atoms of a non-metal or metalloid to those atoms.", "Electrons between the atoms, as in an electride, count as an atom's unless the density has a maximum there.", "The values leave out spin–orbit coupling."], "structure": {"cell": {"a": 3.838, "b": 3.929, "c": 3.955}, "sites": [["Ta", "1a", 0, 0, 0], ["Rh", "1d", 0.5, 0, 0.5], ["Ir", "1f", 0.5, 0.5, 0], ["Pt", "1g", 0, 0.5, 0.5]], "relaxed_in": "r²SCAN", "starting_structure": "a calculated one from the Alexandria database"}, "values": {"mean_charges_e": {"Ta": 1.75, "Rh": -0.32, "Ir": -0.68, "Pt": -0.75}, "mean_basin_volumes_Å3": {"Ta": 11.7, "Rh": 14.5, "Ir": 16.8, "Pt": 16.7}}, "ground_state": {"method": "r²SCAN", "program": "our DFT code", "energy_above_hull_meV_per_atom": 26, "magnetic_order": "none"}, "run_times": {"this_property": ["Our DFT code, r²SCAN single point with Bader charges (4 atoms, 3,456 k-points): 46 s on 4 vCPUs (AMD EPYC)."]}}